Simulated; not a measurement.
{"formula": "Y2RhIrIn4", "space_group": "Amm2", "property": "relaxed structure and formation energy", "method": {"name": "r²SCAN", "program": "dft", "known_error": "On alloys and other crystals with few anions or none in our tests, it missed measured formation enthalpies by 0.05 eV per atom and volumes by 1.5% on average. Its competing phases and elements may have used any of our builds. Put on one zero, their energies agreed within 0.13 meV per atom in nine of ten, but about one magnetic run in fifty ended in another state."}, "notes": ["A learned potential took the relaxation's first steps, and DFT finished it. No distortion of lower symmetry was looked for, except any that an order of spins or orbitals brings, so the crystal may be unstable against one.", "The values with spin–orbit coupling rest on a further run, with no atom moved. All the others leave it out.", "The hull is built from a list of measured and predicted phases of these elements, in the same method. Most of those were relaxed by a learned potential and then loosely by DFT, which in a few left the potential's cell as it was.", "In our tests the cohesive energies of 22 transition metals missed by 0.4 eV per atom on average, and a compound carries its elements' errors in proportion.", "The states at the Fermi level are averaged over about 0.1 eV.", "A label such as Y1 counts that element's sites, in the structure's order.", "The formation energy is relative to hcp Y (ferromagnetic in r²SCAN, unlike the real metal; the moments lower that metal by about 40 meV per Y atom), fcc Rh, fcc Ir and tetragonal In.", "Our list of phases has no other structure of this formula, so none was compared."], "values": {"formation_energy_eV_per_atom": -0.699, "energy_above_hull_meV_per_atom": 2, "cohesive_energy_eV_per_atom": 4.5, "band_gap_eV": 0.0, "states_at_fermi_level_per_eV_per_atom": 0.55, "unenhanced_sommerfeld_coefficient_mJ_per_K2_per_mol_of_atoms": 1.3, "density_g_per_cm3": 8.9, "volume_Å3_per_atom": 21.74, "magnetic_order": "none", "formation_energy_with_spin_orbit_eV_per_atom": -0.698, "band_gap_with_spin_orbit_eV": 0.0, "states_at_fermi_level_with_spin_orbit_per_eV_per_atom": 0.54, "dimensions_of_bonding": 3, "is_polar": true, "nearest_neighbours_Å": {"Rh–In": 2.75, "Ir–In": 2.76, "Y–Rh": 2.9, "Y–Ir": 2.96}, "neighbours": {"Y1": "3 Rh (1 at 2.90 and 2 at 3.08 Å) and 10 In (4 at 3.29, 2 at 3.33 and 4 at 3.43 Å)", "Y2": "3 Ir (1 at 2.96 and 2 at 3.04 Å) and 10 In (4 at 3.30, 2 at 3.31 and 4 at 3.46 Å)", "Rh": "6 In (2 at 2.75 and 4 at 2.77 Å) and 3 Y (1 at 2.90 and 2 at 3.08 Å)", "Ir": "6 In (2 at 2.76 and 4 at 2.79 Å) and 3 Y (1 at 2.96 and 2 at 3.04 Å)", "In1": "1 Ir at 2.76 Å, 2 Rh at 2.77 Å, 4 In (1 at 3.04, 1 at 3.12 and 2 at 3.17 Å) and 5 Y (2 at 3.30, 1 at 3.33 and 2 at 3.43 Å)", "In2": "1 Rh at 2.75 Å, 2 Ir at 2.79 Å, 4 In (1 at 3.04, 1 at 3.16 and 2 at 3.17 Å) and 5 Y (2 at 3.29, 1 at 3.31 and 2 at 3.46 Å)"}, "lowest_mixture_of_other_formulas": [{"formula": "YIrIn", "space_group": "P-62m", "share_of_atoms": 0.375, "formation_energy_eV_per_atom": -0.803, "structure_is_by_analogy": true}, {"formula": "YRhIn2", "space_group": "Cmcm", "share_of_atoms": 0.333, "formation_energy_eV_per_atom": -0.726, "structure_is_by_analogy": true}, {"formula": "YRhIn5", "space_group": "P4/mmm", "share_of_atoms": 0.292, "formation_energy_eV_per_atom": -0.542, "structure_is_from": "the Materials Project"}], "energy_above_that_mixture_meV_per_atom": 2}, "structure": {"cell": {"a": 7.875, "b": 4.331, "c": 10.201}, "sites": [["Y", "2a", 0, 0, 0], ["Y", "2b", 0.5, 0, 0.1392], ["Rh", "2a", 0, 0, 0.2847], ["Ir", "2b", 0.5, 0, 0.8486], ["In", "4c", 0.198, 0, 0.7114], ["In", "4c", 0.2994, 0, 0.4241]], "relaxed_in": "r²SCAN", "before_relaxation": {"source": "a calculated one from the Open Quantum Materials Database", "space_group": "Amm2", "cell": {"a": 7.626, "b": 4.447, "c": 10.322}, "sites": [["Y", "2a", 0, 0, 0], ["Y", "2b", 0.5, 0, 0.1446], ["Rh", "2a", 0, 0, 0.2804], ["Ir", "2b", 0.5, 0, 0.8592], ["In", "4c", 0.199, 0, 0.7119], ["In", "4c", 0.2984, 0, 0.4297]]}}, "notes_on_the_results": {"notes": ["No lower state came from starting with parallel or opposed spins."]}, "run_times": {"relaxation_and_ground_state": ["The learned potential PET-MAD, first guess at the structure, which DFT may not use (8 atoms): 10 s on 4 vCPUs (AMD EPYC).", "r²SCAN single point, 8 runs (8 atoms): from 11 s (240 k-points, light settings) to 22 s (540 k-points) on 4 vCPUs (AMD EPYC), summing to 2.4 min.", "r²SCAN single point, 4 runs (16 atoms, spin-polarised, light settings): from 17 s (120 k-points) to 26 s (128 k-points) on 16 vCPUs (AMD EPYC), summing to 83 s.", "r²SCAN relaxation (8 atoms, 240 k-points, 6 steps): 14 s on 16 vCPUs (AMD EPYC).", "r²SCAN single point with band energies (8 atoms, 320 k-points, bands at 244 k-points): 18 s on 16 vCPUs (AMD EPYC).", "r²SCAN single point with density of states (8 atoms, 108 k-points, 864-point k-mesh for the density of states): 28 s on 4 vCPUs (AMD EPYC).", "r²SCAN+SOC single point with density of states (8 atoms, 108 k-points, 864-point k-mesh for the density of states): 29 s on 16 vCPUs (AMD EPYC).", "Together these used 51 vCPU-minutes."]}}